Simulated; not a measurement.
{"material": "amorphous Sn₃₈In₃₆Ga₂₆ oxide", "nominal_atomic_percent": {"Ga": 9.67, "In": 13.38, "O": 62.83, "Sn": 14.13}, "how_its_cells_were_made": "The learned potential PET-MAD-S 1.6 cooled 6 melts of about 100 atoms (starting temperature 3600 to 4000 K) at 79 to 88 K/ps, with its pressure corrected to DFT's, to 45% of their starting temperature, and then to 300 K in a few ps. VASP, in r²SCAN+rVV10 without spin, then relaxed each glass's atoms and volume at 0 K. Springs kept the hot anions from pairing. So fast a quench leaves more disorder than a real glass has, and the composition may really crystallise or unmix.", "cell": "Number 1 of 6. One cell's values scatter about the glass's.", "atoms_in_the_cell": {"Ga": 10, "In": 14, "O": 64, "Sn": 14}, "structure": {"method": "A learned potential's quench, last relaxed in r²SCAN+rVV10 by our DFT code.", "cubic_cell_side_angstrom": 10.901, "positions_angstrom": {"Ga": [[4.44, 7.63, 1.94], [1.25, 7.22, 1.07], [6.25, 7.52, 7.88], [1.27, 5.59, 9.02], [10.79, 5.44, 3.08], [3.59, 7.09, 10.16], [8.6, 2.71, 3.11], [1.85, 0.49, 4.76], [4.5, 9.41, 4.57], [7.38, 10.6, 0.33]], "In": [[0.36, 10.89, 7.73], [5.45, 2.4, 1.74], [2.92, 8.46, 7.27], [7.78, 8.03, 5.12], [7.19, 5.39, 3.03], [4.45, 6.04, 4.97], [1.86, 3.8, 6.68], [4.72, 10.3, 10.07], [2.54, 10.15, 1.74], [9.97, 10.82, 3.51], [0.3, 8.42, 5.09], [2.5, 1.95, 9.83], [3.06, 4.86, 1.44], [9.52, 4.87, 0.36]], "O": [[3.34, 2.31, 6.22], [9.45, 8.51, 10.58], [10.72, 3.09, 0.31], [6.19, 1.13, 0.29], [10.46, 2.04, 7.97], [4.38, 9.68, 8.06], [8.17, 7.23, 3.22], [7.6, 6.75, 8.96], [2.41, 7.18, 8.74], [4.69, 1.59, 8.97], [5.6, 4.16, 5.11], [4.69, 6.14, 0.6], [1.21, 9.9, 3.81], [9.3, 4.49, 2.61], [4.03, 8.59, 0.26], [0.3, 0.84, 5.71], [8.84, 4.08, 7.17], [8.01, 2.73, 4.97], [10.49, 6.58, 1.56], [6.08, 6.46, 6.38], [5.53, 3.78, 10.82], [0.88, 5.63, 7.17], [7.13, 8.82, 7.01], [4.09, 9.3, 2.8], [2.58, 2.9, 0.77], [6.26, 4.22, 8.33], [6.04, 0.77, 6.66], [6.75, 9.99, 9.52], [7.1, 3.45, 2.35], [2.37, 1.82, 3.57], [1.31, 8.92, 0.46], [7.71, 6.07, 0.74], [9.85, 9.39, 2.01], [5.44, 6.68, 3.25], [2.03, 3.83, 8.78], [10.33, 2.01, 3.23], [10.39, 6.04, 9.56], [6.97, 9.11, 1.24], [9.51, 7.27, 6.8], [2.65, 6.91, 2.26], [3.41, 10.62, 5.51], [0.34, 0.56, 9.83], [5.25, 1.51, 3.79], [1.25, 4.38, 2.54], [8.53, 0.52, 6.13], [9.47, 9.74, 8.28], [4.35, 3.88, 2.68], [0.81, 0.48, 1.61], [5.07, 6.78, 9.05], [2.02, 5.95, 10.79], [6.32, 9.68, 4.61], [2.93, 4.66, 5.06], [0.02, 3.68, 5.5], [0.07, 6.43, 4.58], [9.0, 0.55, 0.26], [8.02, 0.8, 3.12], [7.9, 1.46, 8.71], [8.26, 3.48, 10.23], [3.76, 7.93, 5.46], [3.36, 0.43, 0.25], [8.18, 5.6, 5.11], [9.4, 9.29, 4.79], [2.32, 0.68, 8.14], [1.04, 9.09, 6.88]], "Sn": [[6.89, 0.77, 4.78], [8.56, 7.94, 1.45], [6.41, 2.55, 9.52], [4.09, 0.7, 7.21], [10.61, 10.16, 0.32], [6.29, 5.57, 10.2], [9.39, 7.68, 8.75], [9.62, 2.29, 6.17], [7.64, 10.59, 7.77], [3.96, 2.99, 4.42], [7.01, 4.57, 6.45], [1.0, 2.46, 1.99], [9.64, 2.01, 9.83], [10.04, 5.44, 6.16]]}}, "density": {"method": "The volume that VASP's r²SCAN+rVV10 gave after the learned potential's quench.", "known_error": "It was 4% from the measured density (root mean square) in 45 oxide glasses and dense films.", "g_per_cm3": 6.4}, "thermal_conductivity": {"method": "Calculated by the harmonic theory of Allen and Feldman, in r²SCAN+rVV10 without spin, by our plane-wave PAW DFT code. That relaxed the cell's atoms again at its volume, to 0.003 eV/Å, and found its force constants by perturbation theory, at 500 eV and Γ. They were interpolated to 4×4×4 wavevectors, with the long-ranged forces of the Born charges. A mode's diffusivity sums its couplings to the others by the heat flux, and we gave that sum's delta function a Gaussian's standard deviation of 1 meV, which is four spacings of the lower half of the modes. The modes have Bose–Einstein statistics, and the structure is frozen at every temperature. Anharmonicity, the long free paths of sound waves, any electrons' heat and a film's interfaces are left out.", "known_error": "It usually reads low, and it failed its check on films. For about 55 bulk oxide glasses at room temperature, it gave a median 0.8 of the measured value, and 0.65 to 1.1 for eight in ten. About a quarter of those were measured as diffusivities, which we multiplied by our own heat capacities. For 19 oxide and nitride films the median was 0.8 too, but that range was 0.5 to 1.6, and it predicted the changes between one laboratory's films no better than assuming none. In–Zn and In–Ga–Zn oxides read 0.45 to 0.75, and no oxide of Hf or Zr could be checked. Other temperatures are nearly unchecked, and the cold values can be much lower still, as Si₃N₄'s was at 100 K.", "at_300_k_w_per_m_k": 0.763, "along_x_y_and_z_at_300_k_w_per_m_k": [0.75, 0.787, 0.751], "by_temperature_w_per_m_k": {"100 K": 0.419, "150 K": 0.555, "200 K": 0.65, "250 K": 0.716, "300 K": 0.763, "400 K": 0.82, "500 K": 0.852, "600 K": 0.871}}, "dielectric_response": {"method": "Perturbation theory in r²SCAN+rVV10 by our DFT code, on a shifted 2×2×2 mesh, with the ions' part from the harmonic modes at Γ. One soft mode can dominate that part in a cell.", "known_error": "These weren't themselves checked against measurements. In 356 oxide cells both constants were a median 2% above those of a method in VASP, whose static constant erred by about 25% against measured oxides. That one was 1.6 to 1.8 times too high for five of nine films with much La or Zr, and only 0.4 to 0.6 of the four highest measured constants, those of Nb₂O₅, SrTa₂O₆, LaLuO₃ and a bismuth borate.", "electronic_dielectric_constant": 4.18, "static_dielectric_constant": 14.3, "mean_born_charges_e": {"Ga": 2.95, "In": 3.34, "O": -2.08, "Sn": 4.05}}, "run_times": ["r²SCAN+rVV10 relaxation, perturbation theory with a field and Allen–Feldman sums in our DFT code (102 atoms): 777 s on 16 vCPUs (AMD EPYC)."]}